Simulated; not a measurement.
{"formula": "Tl2HgPaI6", "space_group": "R3", "property": "electric field gradients and quadrupole couplings", "method": {"name": "r²SCAN+rVV10", "program": "dft", "known_error": "These runs use the DFT code's usual PAW data, as the ground state did."}, "notes": ["The gradients are for atoms at rest. Vzz is the tensor's principal value of largest size. A coupling is the size of eQVzz/h, for the isotope's tabulated quadrupole moment Q (Stone, IAEA, INDC(NDS)-0833, 2021). A site's number counts its element's sites in the structure's order.", "Spin–orbit coupling is left out, which can move the gradients at and beside Tl, Hg, Pa and I. In our tests it moved some heavy elements' by next to nothing, and Bi's in Bi₂Se₃ by over half.", "We haven't compared a gradient at Tl1, Tl2 and Hg with measurement, so the known error doesn't cover it.", "The gradients are those of the magnetic state, whose order, uneven filling of the orbitals or slight distortion can give a site a gradient or an asymmetry that the structure's symmetry forbids. Where it makes a site's atoms differ, the largest is given. An NQR line leaves out the hyperfine field of that order, which would split it.", "The remaining notes are on the crystal's structure and ground state.", "Few compounds of Pa have been made, so a missing competing phase is likelier than usual.", "A partly filled 5f shell has several states in r²SCAN, and a calculation can end in one that is up to 0.1 eV per atom above the lowest, with another gap and another ranking of the magnetic orders.", "r²SCAN puts the filled 5f levels of protactinium too high and the empty ones too low, so the real gap may be much wider than r²SCAN's, as it was by 1.5 to 2 eV in our tests of three dioxides.", "With spin–orbit coupling a gap in r²SCAN+rVV10 is usually too narrow, so it needn't be nearer the real one than the gap without.", "r²SCAN+rVV10 can choose the wrong magnetic order, or give one to a crystal that really has none."], "caution": "Some of these results are doubtful; see the notes after them.", "structure": {"cell": {"a": 8.192, "c": 24.413}, "sites": [["Tl", "3a", 0, 0, 0], ["Tl", "3a", 0, 0, 0.4734], ["Hg", "3a", 0, 0, 0.1415], ["Pa", "3a", 0, 0, 0.6429], ["I", "9b", 0.0093, 0.6263, 0.2385], ["I", "9b", 0.0655, 0.3449, 0.3823]], "relaxed_in": "r²SCAN+rVV10", "starting_structure": "a calculated one from the Alexandria database"}, "values": {"sites": {"Tl1": {"Vzz_1e21_V_per_m2": -0.6, "asymmetry": 0.0}, "Tl2": {"Vzz_1e21_V_per_m2": -7.8, "asymmetry": 0.0}, "Hg": {"Vzz_1e21_V_per_m2": -0.188, "asymmetry": 0.0, "Vzz_axis": "along c (towards a neighbouring Tl)", "isotope": "201Hg", "quadrupole_coupling_size_MHz": 1.76, "highest_NQR_line_MHz": 0.881}, "Pa": {"Vzz_1e21_V_per_m2": null}, "I1": {"Vzz_1e21_V_per_m2": -14.1, "asymmetry": 0.19, "isotope": "127I", "quadrupole_coupling_size_MHz": 234, "highest_NQR_line_MHz": 69.6}, "I2": {"Vzz_1e21_V_per_m2": -15.1, "asymmetry": 0.82, "isotope": "127I", "quadrupole_coupling_size_MHz": 252, "highest_NQR_line_MHz": 68.5}}}, "ground_state": {"method": "r²SCAN+rVV10", "program": "dft", "energy_above_hull_meV_per_atom": 97, "magnetic_order": "ferromagnetic", "kind_of_order_is_decided_in_this_method": false}, "notes_on_the_results": {"notes": ["In 10²¹ V/m², Vzz comes out as −0.68 (asymmetry 0.00) at Pa. That isn't given as a value, since the f shell may be partly filled, and this calculation can't be relied on for which of its orbitals are filled.", "Where the asymmetry is near 1, Vzz's sign and axis say little.", "The remaining notes are on the crystal's structure and ground state.", "The crystal's relaxation moved far from the starting structure.", "The ground state's moments on protactinium are the spins alone, without the orbital moments that spin–orbit coupling brings. The real moments on protactinium, and their order, may be quite different, or they may vanish.", "The magnetic order is undecided, since the lowest states are too close to rank with confidence. The spins lie 8.2 Å or more apart and hardly couple, so they would be paramagnetic at all but the lowest temperatures."]}, "run_times": {"this_property": ["r²SCAN+rVV10 single point with electric field gradients (10 atoms, 128 k-points, spin-polarised): 4.1 min on 4 vCPUs (Intel Xeon)."]}}